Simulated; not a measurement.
{"step": "Si–H + H₂O → Si–OH + H₂", "site": "a dangling bond on Si, backed by three Si (a centre of the Pb family)", "place": "0.9 Å into the Si from interface 1, Si(001) under SiO₂", "stack": "SiO₂ on Si(001)", "series": ["a molecule that takes the H off one passivated site (at H132, a dangling bond on Si, backed by three Si (a centre of the Pb family)) in a stack of SiO₂ on Si(001), by the molecule", "water at one passivated site (at H132, a dangling bond on Si, backed by three Si (a centre of the Pb family)) in a stack of SiO₂ on Si(001), by the passivant", "the step X–H + H₂O → X–OH + H₂ (X is the site's own atom), at the dangling bonds in a stack of SiO₂ on Si(001)"], "model": "The clean cell has 258 atoms and is 12.2 × 12.2 Å in the plane. It repeats 18 Å of Si and 12 Å of amorphous SiO₂, with no vacuum. In the plane the Si has r²SCAN's lattice constant (a = 5.444 Å). The film is one small, fully bonded network of about 2.3 g/cm³, which stands in for the glass. The channel's atoms with one, two and three bonds to O number 2, 6 and 2 at interface 1, and 4, 5 and 2 at interface 2. The cell is one of 48 networks that were annealed by switching bonds under a model of springs, with six H atoms on chosen sorts of site. The learned potential PET-MAD relaxed the lowest, and r²SCAN chose among eight for a low energy, a clean gap, a small field in the channel and a usual density. The cell was aged until 47 anneals and pushes with PET-MAD proposed nothing that r²SCAN put 0.01 eV lower. r²SCAN then relaxed its atoms and its period. A real interface has many local structures, and this is only one.", "method": "Plane-wave PAW DFT in our DFT code, with waves that fade out about a cutoff of 510 eV and end at 561, the one k-point (¼, ¼, ¼) and 0.01 eV of Gaussian smearing. A model of springs sketched routes for this step, with its possible partners and the sides from which they meet. A learned potential followed those, and proposed 4 routes. The meta-GGA r²SCAN took a single point at each one's top, and relaxed the ends of each, with all atoms free in a fixed lattice. It ran a climbing-image nudged elastic band of five inner images on 3 of them, and the one with about the lowest top is given, with a preference for the named bonds and for low ends. The screened hybrid HSE06 then relaxed that route's ends and band again. The values in the double range-separated hybrid HISS are single points on HSE06's structures. The values in r²SCAN+rVV10 and the GGA RPBE are single points on r²SCAN's structures. The periodic images of each stage's fitted dipole are removed by this study's own model of layered dielectrics. Every functional's start, top and end were solved with a search for lower electronic states. This is one step at one site of one model, and another mechanism can be lower. The energies have no vibrations, tunnelling or temperature.", "known_errors": "Against 10 measured activation energies of H₂'s reaction with dangling bonds and of the H's loss, with zero-point terms, HSE06 was 0.35 eV off on average (16% of their size). That missed our marks, but beat predicting no change between like cases. The others' mean misses were: HISS 0.36 eV (17%), r²SCAN 0.39 eV (18%). At the Si and Ge of a channel, its barriers counted from H₂ in the gas were on average 0.33 eV too low (21%), and its energies to free an H atom 0.48 eV too high (18%). Some of the measured barriers count from H₂ dissolved in the oxide, which could move that first error by 0.1 eV (6%) either way. Those are all in Si, SiGe, SiC or SiO₂, and no other material's, passivant's or step's energy was checked. In 162 cases drawn at random, a wider search from another seed found a top over 0.1 eV lower in r²SCAN for 11, by up to 1.05 eV (65% of its barrier). In 124 cases, VASP's r²SCAN barrier on the same structures differed by 0.01 eV on average (0.9%).", "notes": ["In r²SCAN another route's start, with the reactants placed otherwise, lies 0.35 eV under this one's, so the barrier from there is that much higher."], "conventions": "The reaction energy is the end's less the start's. Each is this route's own local minimum, with the reactants or the products side by side, and their lowest form can lie well under it. Atoms keep their numbers in the clean stack, but for added ones and the site's own H, which follow those, and z runs across the layers. Each near atom is given in one periodic image, so a bond may cross the cell's edge. An IAO charge is an atom's charge in our DFT code's intrinsic atomic orbitals.", "bonds_in_HSE06": {"broken": ["Si125–H259", "O260–H262"], "formed": ["Si125–O260", "H259–H262"]}, "barrier_eV": {"HSE06": 1.34, "HISS": 1.52, "r²SCAN": 1.29, "r²SCAN+rVV10": 1.28, "RPBE": 1.13}, "reverse_barrier_eV": {"HSE06": 1.95, "HISS": 2.14, "r²SCAN": 1.98, "r²SCAN+rVV10": 1.97, "RPBE": 1.9}, "reaction_energy_eV": {"HSE06": -0.61, "HISS": -0.61, "r²SCAN": -0.68, "r²SCAN+rVV10": -0.68, "RPBE": -0.76}, "eV over the neutral passivated site alone and H₂O in the gas": {"start": {"HSE06": 0.39, "HISS": 0.33, "r²SCAN": 0.18, "r²SCAN+rVV10": -0.03, "RPBE": 0.85}, "top": {"HSE06": 1.73, "HISS": 1.85, "r²SCAN": 1.47, "r²SCAN+rVV10": 1.25, "RPBE": 1.98}, "end": {"HSE06": -0.22, "HISS": -0.28, "r²SCAN": -0.51, "r²SCAN+rVV10": -0.71, "RPBE": 0.09}}, "agreement_of_the_functionals": {"spread_of_the_barrier": "0.39 eV, or 29% of HSE06's barrier", "all_give_the_reaction_energy_one_sign": true}, "paths": {"HSE06": {"distance_along_it_angstrom": [0.0, 1.15, 2.28, 3.77, 5.17, 6.62, 8.15], "uncorrected_energy_eV": [0.0, 0.06, 0.37, 1.34, -0.28, -0.52, -0.61], "lengths_angstrom": {"Si125–H259": [1.48, 1.48, 1.49, 1.71, 2.64, 3.38, 4.26], "Si125–O260": [3.31, 2.93, 2.68, 1.86, 1.68, 1.67, 1.66], "H259–H262": [2.56, 2.08, 1.86, 1.12, 0.74, 0.74, 0.74], "O260–H262": [0.96, 0.96, 0.96, 1.14, 2.15, 2.69, 3.65]}}, "r²SCAN": {"distance_along_it_angstrom": [0.0, 1.66, 3.28, 4.71, 6.42, 7.98, 8.88], "uncorrected_energy_eV": [0.0, 0.27, 1.29, -0.34, -0.62, -0.67, -0.69], "lengths_angstrom": {"Si125–H259": [1.48, 1.49, 1.71, 2.66, 3.52, 4.12, 4.26], "Si125–O260": [3.3, 2.82, 1.88, 1.68, 1.67, 1.67, 1.67], "H259–H262": [2.51, 1.81, 1.13, 0.74, 0.74, 0.74, 0.74], "O260–H262": [0.97, 0.96, 1.15, 2.16, 2.75, 3.77, 3.65]}}}, "hydrogen's_vibrations_in_r²SCAN": {"moving_atoms_with_all_others_held": ["H259", "H262"], "harmonic_modes_per_cm": {"start": [488, 577, 656, 1222, 2206, 3558], "top": ["1210i", 644, 1045, 1245, 1658, 1862], "end": [169, 204, 291, 423, 477, 4436]}, "zero_point_energy_to_add_eV": {"barrier": {"H": -0.14, "D": -0.099}, "reverse_barrier": {"H": 0.028, "D": 0.02}, "reaction_energy": {"H": -0.168, "D": -0.119}}}, "rates": {"about": "Estimates as (kT/h) exp(−barrier/kT), with any zero-point term above, and with no entropy or tunnelling. They are for atoms that already lie as at that end, so the supply of a reactant isn't in them. A barrier under 0.15 eV has none, nor has a path with no top between its ends, or an end that is held or that lies over a dip. The isotope ratio is from the harmonic partition functions of the modes above. An error of 0.1 eV is a factor of 18 at 125 °C, and of 6 at 400 °C.", "forward at 125 °C": {"log10_per_second": {"HSE06": -2.3, "HISS": -4.5, "r²SCAN": -1.6, "r²SCAN+rVV10": -1.5, "RPBE": 0.4}, "spread_in_decades": 4.9, "rate_over_that_with_D_for_every_moving_H": 4.1}, "forward at 400 °C": {"log10_per_second": {"HSE06": 4.2, "HISS": 2.8, "r²SCAN": 4.5, "r²SCAN+rVV10": 4.6, "RPBE": 5.7}, "spread_in_decades": 2.9, "rate_over_that_with_D_for_every_moving_H": 2.5}, "reverse at 125 °C": {"log10_per_second": {"HSE06": -12.1, "HISS": -14.5, "r²SCAN": -12.5, "r²SCAN+rVV10": -12.4, "RPBE": -11.5}, "spread_in_decades": 3.0, "rate_over_that_with_D_for_every_moving_H": 1.8}, "reverse at 400 °C": {"log10_per_second": {"HSE06": -1.7, "HISS": -3.1, "r²SCAN": -1.9, "r²SCAN+rVV10": -1.8, "RPBE": -1.3}, "spread_in_decades": 1.8, "rate_over_that_with_D_for_every_moving_H": 1.9}}, "electrons_in_HSE06": {"gap of Si, eV": 1.13, "start": {"iao_charges": {"H259": -0.05, "O260": -0.77, "H261": 0.39, "H262": 0.38, "Si125": -0.02}}, "top": {"iao_charges": {"H259": -0.21, "O260": -0.72, "H261": 0.42, "H262": 0.32, "Si125": 0.35}}, "end": {"iao_charges": {"H259": 0.01, "O260": -0.84, "H261": 0.41, "H262": -0.01, "Si125": 0.49}}}, "ends_in_HSE06": {"start": [{"atom": "H259", "bonds_angstrom": {"Si125": 1.477}}, {"atom": "O260", "bonds_angstrom": {"H261": 0.959, "H262": 0.965}, "bond_angles_degrees": [105.0]}, {"atom": "H261", "bonds_angstrom": {"O260": 0.959}}, {"atom": "H262", "bonds_angstrom": {"O260": 0.965}}, {"atom": "Si125", "bonds_angstrom": {"H259": 1.477, "Si115": 2.343, "Si114": 2.364, "Si131": 2.382}, "bond_angles_degrees": [100.7, 104.9, 105.8, 107.4, 110.0, 127.2]}], "end": [{"atom": "H259", "bonds_angstrom": {"H262": 0.741}}, {"atom": "O260", "bonds_angstrom": {"H261": 0.96, "Si125": 1.664}, "bond_angles_degrees": [117.0]}, {"atom": "H261", "bonds_angstrom": {"O260": 0.96}}, {"atom": "H262", "bonds_angstrom": {"H259": 0.741}}, {"atom": "Si125", "bonds_angstrom": {"O260": 1.664, "Si115": 2.345, "Si131": 2.397, "Si114": 2.405}, "bond_angles_degrees": [102.0, 107.2, 107.8, 108.0, 108.1, 122.9]}]}, "near_atoms_in_HSE06_angstrom": {"start": {"H262": [1.89, -1.02, 0.59], "H259": [0.08, 0.13, -0.82], "O260": [2.17, -0.44, -0.13], "H261": [2.29, 0.42, 0.27], "Si125": [-0.2, 1.38, -1.54], "O207": [-1.21, -2.12, 0.74], "O232": [1.2, -2.23, 1.71], "Si148": [0.17, -3.0, 0.7], "O251": [-0.65, 2.46, 1.61], "Si131": [-0.28, 3.08, 0.13], "O180": [1.71, 1.46, 2.3], "O196": [-3.32, -0.89, -0.33], "Si114": [-1.97, 0.69, -2.95], "Si166": [-2.82, -2.16, 0.53], "Si149": [0.33, 2.09, 2.87], "Si124": [1.12, -3.23, -1.52], "Si115": [1.56, 1.9, -2.99], "O193": [-0.37, 0.96, 3.78], "O202": [4.06, 0.9, -1.43], "Si156": [2.88, 0.64, 3.06], "Si118": [2.75, -1.85, -2.72], "Si145": [2.14, -2.29, 3.04], "O198": [2.3, -0.78, 3.59], "O203": [4.03, 0.36, 1.99], "O183": [-1.33, 4.24, -0.32], "Si126": [3.57, 2.39, -1.89], "O247": [-3.61, -2.28, 1.94], "Si129": [4.5, -0.66, -1.59], "O225": [-3.91, 2.19, 1.65], "O220": [-0.49, -1.58, 4.67], "O216": [4.96, -1.07, -0.07], "Si155": [-0.51, -0.03, 5.05], "O221": [3.59, -2.83, 2.6], "Si153": [5.32, -0.06, 1.14], "O200": [-3.62, 1.44, 4.12], "Si165": [-3.83, 2.73, 3.17]}, "top, those over 0.1 Å from the start": {"H262": [0.0, 0.0, 0.0], "H259": [-1.02, 0.45, -0.15], "O260": [0.96, 0.04, -0.61], "H261": [1.79, 0.33, -0.19], "Si125": [-0.17, 1.32, -1.36], "O251": [-0.67, 2.54, 1.67], "Si114": [-1.9, 0.65, -2.9], "O202": [3.85, 0.81, -1.35], "O203": [3.97, 0.38, 1.91], "O225": [-4.01, 2.08, 1.69], "O216": [4.82, -1.15, -0.08]}, "end, those over 0.1 Å from the start": {"H262": [-1.87, -0.19, 2.12], "H259": [-2.42, 0.27, 1.93], "O260": [0.48, -0.06, -0.67], "H261": [0.87, 0.07, 0.2], "Si125": [-0.06, 1.31, -1.46], "O232": [1.2, -2.11, 1.68], "Si114": [-1.88, 0.63, -2.88], "O202": [3.89, 0.82, -1.4], "O225": [-4.03, 2.11, 1.69], "O216": [4.81, -1.14, -0.09]}}, "other_routes_in_r²SCAN": ["Its top lies 0.04 eV over the given one's.", "Its top lies 0.10 eV over the given one's."], "run_times": ["r²SCAN relaxation in our DFT code (258 atoms): 66 s on 16 vCPUs (AMD EPYC).", "r²SCAN single point with a search for lower states in our DFT code, 4 runs (258 to 261 atoms): 119 to 344 s each on 16 vCPUs (AMD EPYC, Intel Xeon).", "sketches of the reaction's routes from a model of springs: 4 s on 2 vCPUs (AMD EPYC).", "searches for saddles and their ends with a learned potential, and not DFT (261 atoms): 81 s on one shared H100.", "r²SCAN single point in our DFT code, 4 runs (261 atoms): 40 to 75 s each on 16 vCPUs (AMD EPYC, Intel Xeon).", "r²SCAN relaxation of a reaction's end in our DFT code, 8 runs (261 atoms): 97 to 311 s each on 16 vCPUs (AMD EPYC, Intel Xeon, Intel Xeon 6975P-C).", "r²SCAN elastic band in our DFT code, 3 runs (261 atoms): 1,369 to 2,130 s each on 16 vCPUs (AMD EPYC, AMD EPYC 9755, Intel Xeon).", "HSE06 relaxation in our DFT code (258 atoms): 20 s on one H100.", "HSE06 single point with a search for lower states in our DFT code (258 atoms): 34 s on one H200.", "HSE06 relaxation of a reaction's end in our DFT code, 2 runs (261 atoms): 224 to 226 s each on 16 vCPUs (AMD EPYC, Intel Xeon).", "HSE06 elastic band in our DFT code (261 atoms): 4,074 s on 32 vCPUs (AMD EPYC 9755).", "HSE06 single point with a search for lower states in our DFT code, 3 runs (261 atoms): 605 to 1,080 s each on 32 vCPUs (AMD EPYC, Intel Xeon).", "HISS single point with a search for lower states in our DFT code, 3 runs (261 atoms): 624 to 1,488 s each on 32 vCPUs (AMD EPYC, Intel Xeon).", "HISS single point with a search for lower states in our DFT code (258 atoms): 60 s on one H200.", "RPBE single point with a search for lower states in our DFT code, 4 runs (258 to 261 atoms): 65 to 495 s each on 16 vCPUs (AMD EPYC, Intel Xeon).", "r²SCAN+rVV10 single point with a search for lower states in our DFT code, 4 runs (258 to 261 atoms): 100 to 211 s each on 16 vCPUs (AMD EPYC, AMD EPYC 9755, Intel Xeon, Intel Xeon 6975P-C).", "r²SCAN displacements of hydrogen in our DFT code, 3 runs (261 atoms): 425 to 1,367 s each on 16 vCPUs (Intel Xeon, Intel Xeon 6975P-C)."]}